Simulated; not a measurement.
{"formula": "SnB4O7", "space_group": "Pmn2_1", "property": "point defect", "of": {"defect": "Si on B's site", "site": ["B", "4b", 0.1227, 0.6721, 0.445]}, "method": {"name": "HSE06 supercell at one k-point, with the atoms held where r²SCAN left them after a search in PBEsol, and corrected for its size", "program": "VASP 6.6.1, with our DFT code for the band gap and the permittivities, and pydefect 0.10.1 for the correction"}, "notes": ["Charges from +1 to −1 were calculated, in a supercell of 120 atoms whose images lie 9.6 Å apart. There, at one mean-value k-point, away from Γ, VASP relaxed twelve defect structures with PBEsol, and then, with r²SCAN, the best at each charge that the defect held. A relaxation stops, often at its first step in the second functional, once it is predicted to gain under 4 meV more in the first or 8 meV in the second, and that gain is counted. One that runs out of steps may have up to 50 meV left. The size correction (after Kumagai and Oba) uses a static permittivity of 13 to 27 by axis. Of two sites it is on the one that is lowest at a charge of +1, by 0.29 eV in PBEsol. Its other charges were started only there, and on another site its levels may differ.", "Only the nearest neighbours are listed, so longer bonds may be left out.", "The remaining notes are on the crystal's structure and ground state.", "The measured crystal that matches it was made under high pressure, and may be only metastable at normal pressure.", "The gap in r²SCAN is typically 20 to 30% too narrow, by our tests."], "caution": "Some of these results are doubtful; see the notes after them.", "values": {"host_band_gap_eV": 4.79, "stable_charges": null, "transition_levels": [{"charges": "+1/-1", "above_valence_band_eV": null, "below_conduction_band_eV": null}]}, "structure": {"cell": {"a": 10.872, "b": 4.451, "c": 4.237}, "sites": [["Sn", "2a", 0, 0.1705, 0], ["B", "4b", 0.1227, 0.6721, 0.445], ["B", "4b", 0.2489, 0.8238, 0.9143], ["O", "2a", 0, 0.768, 0.3361], ["O", "4b", 0.1382, 0.7273, 0.7744], ["O", "4b", 0.143, 0.3591, 0.3645], ["O", "4b", 0.2189, 0.8713, 0.2684]], "relaxed_in": "r²SCAN", "starting_structure": "a measured one from the Crystallography Open Database"}, "ground_state": {"method": "r²SCAN", "program": "our DFT code", "energy_above_hull_meV_per_atom": 0, "magnetic_order": "none"}, "notes_on_the_results": {"notes": ["VASP then ran HSE06 on three of the defect's structures and on the perfect cell, with the atoms held. Those are the states that were stable in r²SCAN or might become so, and the hybrid hasn't tested any other charge. The valence-band top is the perfect cell's highest level, moved by r²SCAN's step from its k-point to the true top, and the gap of 4.8 eV is HSE06's by our DFT code. These values leave out spin–orbit coupling, which narrows the ground state's gap by 0.05 eV.", "As the Fermi level rises through the gap, the defect's charge seems to go from +1 to −1. (+1/−1) isn't settled: at a charge of 0, the study in r²SCAN, with self-interaction taken out, traps its electron, and the hybrid binds it less than that study does, and by under 0.6 eV if at all, on a structure from that study. Whatever that state's energy, the charges +1 and −1 cross 4.42 eV above the valence-band top and 0.37 eV below the conduction-band bottom, so the donor level is at least that deep. The charge of −1 may not be stable at all, since the state at a charge of 0 may lie lower.", "Counting from the valence-band top, the study from r²SCAN's energies, in the same gap, has (+1/0) at 4.19 eV; (0/−1) unsettled at 4.73 eV. That study's energy at a charge of 0 isn't plain r²SCAN's, whose self-interaction tends to spread a carrier. The trapped electron's energy is taken from its orbital, as calculated in the same structure without that carrier. Not all of that study's levels are settled.", "At a charge of +1, it has 4 O at 1.59 to 1.66 Å, where B had 4 O at 1.43 to 1.56 Å. At a charge of −1, it has 4 O at 1.66 to 1.80 Å, where B had 4 O at 1.43 to 1.56 Å, and lies 0.4 Å off the site, and one O atom has moved 0.8 Å off its site.", "With self-interaction taken out, the study in r²SCAN traps an electron 0.60 eV from the conduction-band bottom, at a charge of 0. Methods can differ by half an eV or more on such a carrier, even on one structure.", "These further numbers aren't settled. A state at a charge of 0 isn't counted, since a carrier is bound less than in r²SCAN with its self-interaction taken out. If it is counted, then by HSE06's own states, at +1, 0 and −1, the metastable (+1/0) lies 0.12 eV below the conduction-band bottom.", "HSE06 often makes so wide a gap too narrow, by a few tenths of an eV or, in the widest, by over 2 eV, so levels may lie further from one edge or both than is given, and one just inside the true gap may be missed."], "on_the_method": {"known_error": "Twenty donors' levels were 0.13 eV from measured ones on average, but the eight deeper than 0.1 eV were 0.3 off and the worst 1.2."}}, "run_times": {"this_property": ["Our DFT code, r²SCAN single point (24 atoms, 60 k-points): 15 s on 4 vCPUs (AMD EPYC).", "Our DFT code, HSE06 single point with band energies (24 atoms, 36 k-points, bands at 1 k-point): 51 s on 16 vCPUs (AMD EPYC).", "Our DFT code, r²SCAN single point with band energies (24 atoms, 147 k-points, bands at 4 k-points): 25 s on 4 vCPUs (AMD EPYC).", "Our DFT code, r²SCAN DFPT Γ-point phonons, permittivity and Born charges with their ground state (24 atoms, 60 k-points, further k-points of its own for the field's response): 56 s on 16 vCPUs (AMD EPYC).", "pydefect, finite-size charge corrections, 21 runs: 2 to 6 s each on 4 vCPUs (AMD EPYC), summing to 59 s.", "Its runs, timed or not, include those on the perfect crystal, and the semilocal search for the defect's structures."]}}